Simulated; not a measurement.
{"material": "amorphous Sm₀.₆Ga₀.₄O₁.₅ on 4H-SiC", "family": "amorphous insulators on GaN and silicon carbide", "design": {"channel": "4H-SiC", "host": "Sm", "guest": "Ga", "share": 0.4, "nitrogen": 0}, "what": "one periodic stack of amorphous Sm₀.₆Ga₀.₄O₁.₅ and 4H-SiC(0001), with two interfaces", "formula": "Ga16Sm24C120H24O72Si120", "method": "Quenched from the melt with the learned potential PET-MAD, and partly relaxed in r²SCAN (our DFT code) with the channel's inner planes held. The barriers use this stack's line-up, HSE06 edges for the channel, and dielectric-dependent PBE0 edges for the vibrating glass. The channel is two mirrored halves, whose backs are capped with hydrogen and face each other across a gap.", "check_against_measurements": {"summary": "Barriers for holes were compared with 18 photoemission values from three groups, mostly of simple oxides on GaN. A change of insulator within one group's values was 0.63 eV off, against 1.03 eV for predicting no change, but among the metal oxides alone it was hardly better than predicting no change. Barriers for electrons failed the same check (1.6 eV off, no better than no change), and oxynitrides, the interface's own dipole and the other properties are unchecked.", "properties": {"barrier for holes": {"bar": "missed, with an error in a change of 0.63 eV, where 0.5 was allowed and predicting no change gives 1.03", "least_change_taken_as_resolved": "0.65 eV"}}, "failed": {"barrier for electrons": "an error in a change of 1.63 eV, against a bar of 0.50 and 1.60 for predicting no change"}}, "known_limit": "Against 12 measured cases on GaN and SiC, ten of this method's conduction edges were within about 0.8 eV, as often high as low. MgO's was about 3 eV too low, and that of an oxide of Al and Ti 1.5 eV too high. So a change in the barrier for electrons between insulators was no better than predicting none. Where our DFT code holds a lanthanide's 4f shell in the core, it uses pslibrary's PAW files with an added f projector. That projector was set by agreement with VASP, so a repeat in VASP isn't wholly independent.", "caveats": ["The learned potential treated Sm as Y. DFT has Sm with its 4f shell in the core, so the edges leave out any 4f levels.", "By our own rule, a cell is partly crystallised if its cations' strongest Bragg peak is over half a perfect crystal's. Glassy ones have 0.15 to 0.4 of it, and some lie between.", "The hybrid's gaps of these glasses can miss those of real films by about 2 eV either way. Silica's is 9.9 eV against a measured 8.9 (Afanas'ev and Stesmans, 2000), and MgO's barriers on GaN are 2.3 eV for holes and 0.1 for electrons, against a measured 1.2 and 2.8 (Supardan and colleagues, 2019)."], "quench_ps": 13.8, "partly_crystallised": false, "strongest_bragg_peak_of_the_cations": 0.267, "barriers_ev": {"electrons": 0.073, "holes": 2.095}, "r2scan_gap_at_one_k_point_ev": 2.815, "largest_force_left_ev_angstrom": 0.463, "structure_from_learned_potential": {"lattice_angstrom": [[9.228, 5.328, 0.0], [-9.228, 5.328, 0.0], [0.0, 0.0, 45.333]], "sites_fractional": [["Si", 0.997, 0.4986, 0.6062], ["Si", 0.166, 0.8389, 0.6054], ["Si", 0.0016, 0.0012, 0.6022], ["Si", 0.1664, 0.3326, 0.6044], ["Si", 0.3353, 0.6724, 0.6067], ["Si", 0.3338, 0.1684, 0.6038], ["Si", 0.5023, 0.5035, 0.6052], ["Si", 0.6689, 0.834, 0.6044], ["Si", 0.499, 0.9996, 0.6046], ["Si", 0.6637, 0.3303, 0.6062], ["Si", 0.8293, 0.6638, 0.6027], ["Si", 0.8349, 0.1651, 0.6053], ["C", 0.1655, 0.6688, 0.5927], ["C", 0.3333, 0.0009, 0.5906], ["C", 0.1687, 0.1686, 0.5896], ["C", 0.3334, 0.5024, 0.5921], ["C", 0.5015, 0.8349, 0.5912], ["C", 0.501, 0.3354, 0.5915], ["C", 0.6654, 0.6674, 0.5898], ["C", 0.8338, 0.0004, 0.5904], ["C", 0.6676, 0.1663, 0.5916], ["C", 0.8306, 0.4962, 0.5911], ["C", 0.9988, 0.8322, 0.5902], ["C", 0.9997, 0.3337, 0.5913], ["Si", 0.1664, 0.667, 0.55], ["Si", 0.3331, 0.9998, 0.5489], ["Si", 0.1674, 0.1674, 0.5485], ["Si", 0.3333, 0.5007, 0.5496], ["Si", 0.5, 0.8334, 0.5493], ["Si", 0.5004, 0.3339, 0.5493], ["Si", 0.666, 0.6667, 0.5486], ["Si", 0.833, 0.0001, 0.5488], ["Si", 0.667, 0.1668, 0.5494], ["Si", 0.8326, 0.4986, 0.5492], ["Si", 0.0, 0.833, 0.5487], ["Si", 0.9998, 0.3336, 0.5494], ["C", 0.1667, 0.5, 0.5352], ["C", 0.3333, 0.8333, 0.5352], ["C", 0.1667, 1.0, 0.5352], ["C", 0.3333, 0.3333, 0.5352], ["C", 0.5, 0.6667, 0.5352], ["C", 0.5, 0.1667, 0.5352], ["C", 0.6667, 0.5, 0.5352], ["C", 0.8333, 0.8333, 0.5352], ["C", 0.6667, 1.0, 0.5352], ["C", 0.8333, 0.3333, 0.5352], ["C", 0.0, 0.6667, 0.5352], ["C", 0.0, 0.1667, 0.5352], ["Si", 0.1667, 0.5, 0.4934], ["Si", 0.3333, 0.8333, 0.4934], ["Si", 0.1667, 1.0, 0.4934], ["Si", 0.3333, 0.3333, 0.4934], ["Si", 0.5, 0.6667, 0.4934], ["Si", 0.5, 0.1667, 0.4934], ["Si", 0.6667, 0.5, 0.4934], ["Si", 0.8333, 0.8333, 0.4934], ["Si", 0.6667, 1.0, 0.4934], ["Si", 0.8333, 0.3333, 0.4934], ["Si", 0.0, 0.6667, 0.4934], ["Si", 0.0, 0.1667, 0.4934], ["C", 0.1667, 0.6667, 0.4795], ["C", 0.3333, 0.0, 0.4795], ["C", 0.1667, 0.1667, 0.4795], ["C", 0.3333, 0.5, 0.4795], ["C", 0.5, 0.8333, 0.4795], ["C", 0.5, 0.3333, 0.4795], ["C", 0.6667, 0.6667, 0.4795], ["C", 0.8333, 0.0, 0.4795], ["C", 0.6667, 0.1667, 0.4795], ["C", 0.8333, 0.5, 0.4795], ["C", 0.0, 0.8333, 0.4795], ["C", 0.0, 0.3333, 0.4795], ["Si", 0.1667, 0.6667, 0.4379], ["Si", 0.3333, 0.0, 0.4379], ["Si", 0.1667, 0.1667, 0.4379], ["Si", 0.3333, 0.5, 0.4379], ["Si", 0.5, 0.8333, 0.4379], ["Si", 0.5, 0.3333, 0.4379], ["Si", 0.6667, 0.6667, 0.4379], ["Si", 0.8333, 0.0, 0.4379], ["Si", 0.6667, 0.1667, 0.4379], ["Si", 0.8333, 0.5, 0.4379], ["Si", 0.0, 0.8333, 0.4379], ["Si", 0.0, 0.3333, 0.4379], ["C", 1.0, 0.5, 0.4241], ["C", 0.1667, 0.8333, 0.4241], ["C", 0.0, 0.0, 0.4241], ["C", 0.1667, 0.3333, 0.4241], ["C", 0.3333, 0.6667, 0.4241], ["C", 0.3333, 0.1667, 0.4241], ["C", 0.5, 0.5, 0.4241], ["C", 0.6667, 0.8333, 0.4241], ["C", 0.5, 1.0, 0.4241], ["C", 0.6667, 0.3333, 0.4241], ["C", 0.8333, 0.6667, 0.4241], ["C", 0.8333, 0.1667, 0.4241], ["Si", 1.0, 0.5, 0.3823], ["Si", 0.1667, 0.8333, 0.3823], ["Si", 0.0, 0.0, 0.3823], ["Si", 0.1667, 0.3333, 0.3823], ["Si", 0.3333, 0.6667, 0.3823], ["Si", 0.3333, 0.1667, 0.3823], ["Si", 0.5, 0.5, 0.3823], ["Si", 0.6667, 0.8333, 0.3823], ["Si", 0.5, 1.0, 0.3823], ["Si", 0.6667, 0.3333, 0.3823], ["Si", 0.8333, 0.6667, 0.3823], ["Si", 0.8333, 0.1667, 0.3823], ["C", 0.1667, 0.6667, 0.3684], ["C", 0.3333, 0.0, 0.3684], ["C", 0.1667, 0.1667, 0.3684], ["C", 0.3333, 0.5, 0.3684], ["C", 0.5, 0.8333, 0.3684], ["C", 0.5, 0.3333, 0.3684], ["C", 0.6667, 0.6667, 0.3684], ["C", 0.8333, 0.0, 0.3684], ["C", 0.6667, 0.1667, 0.3684], ["C", 0.8333, 0.5, 0.3684], ["C", 0.0, 0.8333, 0.3684], ["C", 0.0, 0.3333, 0.3684], ["H", 0.1667, 0.6667, 0.3448], ["H", 0.3333, 0.0, 0.3448], ["H", 0.1667, 0.1667, 0.3448], ["H", 0.3333, 0.5, 0.3448], ["H", 0.5, 0.8333, 0.3448], ["H", 0.5, 0.3333, 0.3448], ["H", 0.6667, 0.6667, 0.3448], ["H", 0.8333, 0.0, 0.3448], ["H", 0.6667, 0.1667, 0.3448], ["H", 0.8333, 0.5, 0.3448], ["H", 0.0, 0.8333, 0.3448], ["H", 0.0, 0.3333, 0.3448], ["Si", 0.9984, 0.5026, 0.9992], ["Si", 0.1606, 0.8409, 0.0004], ["Si", 0.9999, 0.0068, 0.0002], ["Si", 0.1697, 0.3365, 0.0002], ["Si", 0.3329, 0.6726, 0.9992], ["Si", 0.3363, 0.1741, 0.9999], ["Si", 0.5025, 0.5061, 0.0002], ["Si", 0.674, 0.8399, 0.9998], ["Si", 0.4958, 0.0017, 0.9984], ["Si", 0.6698, 0.3397, 0.0011], ["Si", 0.832, 0.6696, 0.0011], ["Si", 0.8297, 0.1674, 0.9988], ["C", 0.1649, 0.6709, 0.0126], ["C", 0.3323, 0.0046, 0.0135], ["C", 0.1696, 0.1718, 0.0139], ["C", 0.3339, 0.5051, 0.0133], ["C", 0.5017, 0.8372, 0.0126], ["C", 0.5024, 0.3393, 0.0141], ["C", 0.6666, 0.6701, 0.0143], ["C", 0.834, 0.0064, 0.0143], ["C", 0.6641, 0.1683, 0.013], ["C", 0.8359, 0.5042, 0.0144], ["C", 0.9956, 0.8374, 0.0147], ["C", 0.0005, 0.3359, 0.0123], ["Si", 0.1662, 0.6672, 0.0551], ["Si", 0.3334, 0.0011, 0.0553], ["Si", 0.1673, 0.1674, 0.0556], ["Si", 0.3335, 0.501, 0.0554], ["Si", 0.5004, 0.8342, 0.0549], ["Si", 0.5004, 0.3343, 0.0557], ["Si", 0.6666, 0.6673, 0.0557], ["Si", 0.8332, 0.0012, 0.0556], ["Si", 0.6659, 0.1662, 0.0551], ["Si", 0.8342, 0.5008, 0.0559], ["Si", 0.9991, 0.8341, 0.0558], ["Si", 0.0, 0.3335, 0.055], ["C", 0.1667, 0.5, 0.0693], ["C", 0.3333, 0.8333, 0.0693], ["C", 0.1667, 1.0, 0.0693], ["C", 0.3333, 0.3333, 0.0693], ["C", 0.5, 0.6667, 0.0693], ["C", 0.5, 0.1667, 0.0693], ["C", 0.6667, 0.5, 0.0693], ["C", 0.8333, 0.8333, 0.0693], ["C", 0.6667, 1.0, 0.0693], ["C", 0.8333, 0.3333, 0.0693], ["C", 0.0, 0.6667, 0.0693], ["C", 0.0, 0.1667, 0.0693], ["Si", 0.1667, 0.5, 0.1111], ["Si", 0.3333, 0.8333, 0.1111], ["Si", 0.1667, 1.0, 0.1111], ["Si", 0.3333, 0.3333, 0.1111], ["Si", 0.5, 0.6667, 0.1111], ["Si", 0.5, 0.1667, 0.1111], ["Si", 0.6667, 0.5, 0.1111], ["Si", 0.8333, 0.8333, 0.1111], ["Si", 0.6667, 1.0, 0.1111], ["Si", 0.8333, 0.3333, 0.1111], ["Si", 0.0, 0.6667, 0.1111], ["Si", 0.0, 0.1667, 0.1111], ["C", 0.1667, 0.6667, 0.125], ["C", 0.3333, 0.0, 0.125], ["C", 0.1667, 0.1667, 0.125], ["C", 0.3333, 0.5, 0.125], ["C", 0.5, 0.8333, 0.125], ["C", 0.5, 0.3333, 0.125], ["C", 0.6667, 0.6667, 0.125], ["C", 0.8333, 0.0, 0.125], ["C", 0.6667, 0.1667, 0.125], ["C", 0.8333, 0.5, 0.125], ["C", 0.0, 0.8333, 0.125], ["C", 0.0, 0.3333, 0.125], ["Si", 0.1667, 0.6667, 0.1666], ["Si", 0.3333, 0.0, 0.1666], ["Si", 0.1667, 0.1667, 0.1666], ["Si", 0.3333, 0.5, 0.1666], ["Si", 0.5, 0.8333, 0.1666], ["Si", 0.5, 0.3333, 0.1666], ["Si", 0.6667, 0.6667, 0.1666], ["Si", 0.8333, 0.0, 0.1666], ["Si", 0.6667, 0.1667, 0.1666], ["Si", 0.8333, 0.5, 0.1666], ["Si", 0.0, 0.8333, 0.1666], ["Si", 0.0, 0.3333, 0.1666], ["C", 1.0, 0.5, 0.1804], ["C", 0.1667, 0.8333, 0.1804], ["C", 0.0, 0.0, 0.1804], ["C", 0.1667, 0.3333, 0.1804], ["C", 0.3333, 0.6667, 0.1804], ["C", 0.3333, 0.1667, 0.1804], ["C", 0.5, 0.5, 0.1804], ["C", 0.6667, 0.8333, 0.1804], ["C", 0.5, 1.0, 0.1804], ["C", 0.6667, 0.3333, 0.1804], ["C", 0.8333, 0.6667, 0.1804], ["C", 0.8333, 0.1667, 0.1804], ["Si", 1.0, 0.5, 0.2222], ["Si", 0.1667, 0.8333, 0.2222], ["Si", 0.0, 0.0, 0.2222], ["Si", 0.1667, 0.3333, 0.2222], ["Si", 0.3333, 0.6667, 0.2222], ["Si", 0.3333, 0.1667, 0.2222], ["Si", 0.5, 0.5, 0.2222], ["Si", 0.6667, 0.8333, 0.2222], ["Si", 0.5, 1.0, 0.2222], ["Si", 0.6667, 0.3333, 0.2222], ["Si", 0.8333, 0.6667, 0.2222], ["Si", 0.8333, 0.1667, 0.2222], ["C", 0.1667, 0.6667, 0.2361], ["C", 0.3333, 0.0, 0.2361], ["C", 0.1667, 0.1667, 0.2361], ["C", 0.3333, 0.5, 0.2361], ["C", 0.5, 0.8333, 0.2361], ["C", 0.5, 0.3333, 0.2361], ["C", 0.6667, 0.6667, 0.2361], ["C", 0.8333, 0.0, 0.2361], ["C", 0.6667, 0.1667, 0.2361], ["C", 0.8333, 0.5, 0.2361], ["C", 0.0, 0.8333, 0.2361], ["C", 0.0, 0.3333, 0.2361], ["H", 0.1667, 0.6667, 0.2597], ["H", 0.3333, 0.0, 0.2597], ["H", 0.1667, 0.1667, 0.2597], ["H", 0.3333, 0.5, 0.2597], ["H", 0.5, 0.8333, 0.2597], ["H", 0.5, 0.3333, 0.2597], ["H", 0.6667, 0.6667, 0.2597], ["H", 0.8333, 0.0, 0.2597], ["H", 0.6667, 0.1667, 0.2597], ["H", 0.8333, 0.5, 0.2597], ["H", 0.0, 0.8333, 0.2597], ["H", 0.0, 0.3333, 0.2597], ["Ga", 0.6301, 0.8052, 0.873], ["O", 0.8158, 0.6542, 0.6385], ["O", 0.9221, 0.5883, 0.8529], ["O", 0.1584, 0.8565, 0.6419], ["O", 0.0559, 0.4741, 0.7733], ["Ga", 0.1325, 0.3578, 0.7193], ["Sm", 0.5533, 0.4885, 0.8845], ["O", 0.8253, 0.6601, 0.9647], ["O", 0.9806, 0.6798, 0.9187], ["O", 0.1488, 0.2901, 0.7564], ["O", 0.707, 0.4103, 0.9079], ["O", 0.4115, 0.9042, 0.8188], ["Sm", 0.5227, 0.191, 0.9341], ["O", 0.0363, 0.8348, 0.8044], ["O", 0.8802, 0.5056, 0.704], ["Sm", 0.9973, 0.3171, 0.9365], ["Sm", 0.7117, 0.0819, 0.8155], ["O", 0.6975, 0.7239, 0.9021], ["O", 0.3492, 0.2198, 0.7955], ["O", 0.515, 0.4282, 0.7476], ["O", 0.2974, 0.0778, 0.854], ["O", 0.7289, 0.9467, 0.7129], ["Sm", 0.2626, 0.8088, 0.9341], ["Sm", 0.2721, 0.9701, 0.7937], ["O", 0.4817, 0.6259, 0.8576], ["Sm", 0.33, 0.5089, 0.6705], ["O", 0.7016, 0.8884, 0.8377], ["O", 0.6156, 0.1353, 0.6926], ["O", 0.9353, 0.1111, 0.8002], ["O", 0.3456, 0.6851, 0.6425], ["O", 0.8477, 0.2178, 0.748], ["Ga", 0.3434, 0.357, 0.9419], ["Sm", 0.474, 0.7215, 0.8098], ["Sm", 0.9872, 0.6743, 0.6701], ["O", 0.0525, 0.0545, 0.6904], ["Ga", 0.8468, 0.3471, 0.7768], ["O", 0.1072, 0.8095, 0.7077], ["Sm", 0.3207, 0.2303, 0.7384], ["O", 0.5204, 0.8528, 0.8982], ["O", 0.845, 0.1599, 0.6419], ["Ga", 0.831, 0.5178, 0.9413], ["O", 0.372, 0.6174, 0.7684], ["Ga", 0.884, 0.9114, 0.7136], ["O", 0.3475, 0.0075, 0.9083], ["O", 0.8335, 0.5176, 0.7802], ["Ga", 0.2418, 0.0929, 0.8927], ["O", 0.4969, 0.5093, 0.9635], ["O", 0.992, 0.9938, 0.7489], ["Ga", 0.2942, 0.9197, 0.7182], ["Ga", 0.49, 0.148, 0.6637], ["Ga", 0.2207, 0.6231, 0.7513], ["O", 0.4784, 0.9991, 0.9621], ["Ga", 0.0278, 0.6163, 0.8857], ["O", 0.8363, 0.7487, 0.6901], ["Sm", 0.5967, 0.4223, 0.7908], ["O", 0.0619, 0.0311, 0.9033], ["O", 0.6224, 0.6387, 0.7969], ["O", 0.6818, 0.3544, 0.9649], ["O", 0.3351, 0.1632, 0.6403], ["O", 0.1791, 0.3387, 0.9628], ["Ga", 0.954, 0.1342, 0.7592], ["O", 0.2269, 0.7155, 0.886], ["Sm", 0.2514, 0.5194, 0.8707], ["Sm", 0.8234, 0.3179, 0.6771], ["Sm", 0.6094, 0.0464, 0.7428], ["O", 0.6758, 0.8314, 0.6407], ["Sm", 0.9347, 0.6616, 0.7394], ["O", 0.9813, 0.4938, 0.6423], ["Sm", 0.0361, 0.6235, 0.8097], ["O", 0.987, 0.2693, 0.6925], ["O", 0.8271, 0.1731, 0.9626], ["O", 0.3704, 0.0489, 0.7497], ["Sm", 0.5636, 0.8922, 0.6773], ["O", 0.9951, 0.4189, 0.8928], ["O", 0.9835, 0.4912, 0.9616], ["O", 0.6403, 0.9139, 0.7785], ["O", 0.1629, 0.3228, 0.6408], ["O", 0.6469, 0.2126, 0.7834], ["O", 0.5395, 0.6673, 0.6906], ["O", 0.1451, 0.849, 0.9651], ["Sm", 0.9174, 0.8559, 0.932], ["O", 0.0158, 0.0145, 0.6381], ["Sm", 0.8401, 0.8512, 0.7931], ["O", 0.4252, 0.8568, 0.7169], ["Ga", 0.0075, 0.1617, 0.6623], ["O", 0.4945, 0.0001, 0.6409], ["O", 0.6499, 0.3107, 0.6428], ["Sm", 0.4184, 0.948, 0.866], ["O", 0.5592, 0.3747, 0.8443], ["O", 0.2418, 0.3317, 0.8454], ["O", 0.8918, 0.3339, 0.82], ["O", 0.5135, 0.5187, 0.6415], ["O", 0.3334, 0.6818, 0.9626], ["Ga", 0.3547, 0.2529, 0.8355], ["Sm", 0.5221, 0.7117, 0.9351], ["O", 0.392, 0.2761, 0.9081], ["Sm", 0.1213, 0.3513, 0.8049], ["O", 0.3319, 0.0749, 0.691], ["Ga", 0.1727, 0.0216, 0.6644], ["O", 0.2055, 0.5523, 0.7135], ["O", 0.6936, 0.8391, 0.9642], ["O", 0.3531, 0.1999, 0.9635], ["O", 0.213, 0.5729, 0.8263], ["O", 0.7894, 0.7412, 0.7485], ["O", 0.284, 0.3412, 0.7026], ["Ga", 0.6821, 0.6806, 0.6627], ["O", 0.0001, 0.016, 0.9651], ["Sm", 0.7771, 0.3525, 0.862], ["Sm", 0.5611, 0.6541, 0.7406], ["O", 0.1688, 0.754, 0.7651], ["O", 0.3612, 0.4973, 0.9124], ["O", 0.6389, 0.125, 0.8596]]}, "structure_after_r2scan": {"lattice_angstrom": [[9.228, 5.328, 0.0], [-9.228, 5.328, 0.0], [0.0, 0.0, 45.333]], "sites_fractional": [["Si", 0.9988, 0.4967, 0.6061], ["Si", 0.1665, 0.8364, 0.6047], ["Si", 0.0015, 0.9984, 0.6018], ["Si", 0.1666, 0.3295, 0.6029], ["Si", 0.3366, 0.6733, 0.6056], ["Si", 0.3343, 0.167, 0.6032], ["Si", 0.5009, 0.5004, 0.6046], ["Si", 0.6706, 0.8319, 0.6032], ["Si", 0.4992, 0.0003, 0.6032], ["Si", 0.6655, 0.3302, 0.6062], ["Si", 0.8293, 0.6627, 0.6026], ["Si", 0.835, 0.1633, 0.6048], ["C", 0.1659, 0.6673, 0.5922], ["C", 0.3326, 0.9997, 0.5899], ["C", 0.1686, 0.1655, 0.5891], ["C", 0.3332, 0.5014, 0.5915], ["C", 0.5033, 0.8352, 0.5906], ["C", 0.5015, 0.3335, 0.5912], ["C", 0.6652, 0.6645, 0.5893], ["C", 0.8348, 0.9994, 0.5898], ["C", 0.6689, 0.1665, 0.5912], ["C", 0.8324, 0.4961, 0.5913], ["C", 0.9986, 0.8302, 0.59], ["C", 0.9999, 0.332, 0.5909], ["Si", 0.1662, 0.6666, 0.5497], ["Si", 0.3328, 0.9996, 0.5487], ["Si", 0.1673, 0.1666, 0.5482], ["Si", 0.3333, 0.5006, 0.5494], ["Si", 0.5005, 0.8335, 0.549], ["Si", 0.5006, 0.3335, 0.5492], ["Si", 0.666, 0.666, 0.5484], ["Si", 0.8333, 0.0001, 0.5485], ["Si", 0.6676, 0.1671, 0.5493], ["Si", 0.8328, 0.4985, 0.5494], ["Si", 0.9998, 0.8325, 0.5486], ["Si", 0.9996, 0.3332, 0.5492], ["C", 0.1667, 0.5, 0.5352], ["C", 0.3333, 0.8333, 0.5352], ["C", 0.1667, 1.0, 0.5352], ["C", 0.3333, 0.3333, 0.5352], ["C", 0.5, 0.6667, 0.5352], ["C", 0.5, 0.1667, 0.5352], ["C", 0.6667, 0.5, 0.5352], ["C", 0.8333, 0.8333, 0.5352], ["C", 0.6667, 1.0, 0.5352], ["C", 0.8333, 0.3333, 0.5352], ["C", 0.0, 0.6667, 0.5352], ["C", 0.0, 0.1667, 0.5352], ["Si", 0.1667, 0.5, 0.4934], ["Si", 0.3333, 0.8333, 0.4934], ["Si", 0.1667, 1.0, 0.4934], ["Si", 0.3333, 0.3333, 0.4934], ["Si", 0.5, 0.6667, 0.4934], ["Si", 0.5, 0.1667, 0.4934], ["Si", 0.6667, 0.5, 0.4934], ["Si", 0.8333, 0.8333, 0.4934], ["Si", 0.6667, 1.0, 0.4934], ["Si", 0.8333, 0.3333, 0.4934], ["Si", 0.0, 0.6667, 0.4934], ["Si", 0.0, 0.1667, 0.4934], ["C", 0.1667, 0.6667, 0.4795], ["C", 0.3333, 0.0, 0.4795], ["C", 0.1667, 0.1667, 0.4795], ["C", 0.3333, 0.5, 0.4795], ["C", 0.5, 0.8333, 0.4795], ["C", 0.5, 0.3333, 0.4795], ["C", 0.6667, 0.6667, 0.4795], ["C", 0.8333, 0.0, 0.4795], ["C", 0.6667, 0.1667, 0.4795], ["C", 0.8333, 0.5, 0.4795], ["C", 0.0, 0.8333, 0.4795], ["C", 0.0, 0.3333, 0.4795], ["Si", 0.1667, 0.6667, 0.4379], ["Si", 0.3333, 0.0, 0.4379], ["Si", 0.1667, 0.1667, 0.4379], ["Si", 0.3333, 0.5, 0.4379], ["Si", 0.5, 0.8333, 0.4379], ["Si", 0.5, 0.3333, 0.4379], ["Si", 0.6667, 0.6667, 0.4379], ["Si", 0.8333, 0.0, 0.4379], ["Si", 0.6667, 0.1667, 0.4379], ["Si", 0.8333, 0.5, 0.4379], ["Si", 0.0, 0.8333, 0.4379], ["Si", 0.0, 0.3333, 0.4379], ["C", 1.0, 0.5, 0.4241], ["C", 0.1667, 0.8333, 0.4241], ["C", 0.0, 0.0, 0.4241], ["C", 0.1667, 0.3333, 0.4241], ["C", 0.3333, 0.6667, 0.4241], ["C", 0.3333, 0.1667, 0.4241], ["C", 0.5, 0.5, 0.4241], ["C", 0.6667, 0.8333, 0.4241], ["C", 0.5, 1.0, 0.4241], ["C", 0.6667, 0.3333, 0.4241], ["C", 0.8333, 0.6667, 0.4241], ["C", 0.8333, 0.1667, 0.4241], ["Si", 1.0, 0.5, 0.3823], ["Si", 0.1667, 0.8333, 0.3823], ["Si", 0.0, 0.0, 0.3823], ["Si", 0.1667, 0.3333, 0.3823], ["Si", 0.3333, 0.6667, 0.3823], ["Si", 0.3333, 0.1667, 0.3823], ["Si", 0.5, 0.5, 0.3823], ["Si", 0.6667, 0.8333, 0.3823], ["Si", 0.5, 1.0, 0.3823], ["Si", 0.6667, 0.3333, 0.3823], ["Si", 0.8333, 0.6667, 0.3823], ["Si", 0.8333, 0.1667, 0.3823], ["C", 0.1667, 0.6667, 0.3684], ["C", 0.3333, 0.0, 0.3684], ["C", 0.1667, 0.1667, 0.3684], ["C", 0.3333, 0.5, 0.3684], ["C", 0.5, 0.8333, 0.3684], ["C", 0.5, 0.3333, 0.3684], ["C", 0.6667, 0.6667, 0.3684], ["C", 0.8333, 0.0, 0.3684], ["C", 0.6667, 0.1667, 0.3684], ["C", 0.8333, 0.5, 0.3684], ["C", 0.0, 0.8333, 0.3684], ["C", 0.0, 0.3333, 0.3684], ["H", 0.1667, 0.6667, 0.3448], ["H", 0.3333, 0.0, 0.3448], ["H", 0.1667, 0.1667, 0.3448], ["H", 0.3333, 0.5, 0.3448], ["H", 0.5, 0.8333, 0.3448], ["H", 0.5, 0.3333, 0.3448], ["H", 0.6667, 0.6667, 0.3448], ["H", 0.8333, 0.0, 0.3448], ["H", 0.6667, 0.1667, 0.3448], ["H", 0.8333, 0.5, 0.3448], ["H", 0.0, 0.8333, 0.3448], ["H", 0.0, 0.3333, 0.3448], ["Si", 0.9994, 0.501, 0.9988], ["Si", 0.1576, 0.8409, 0.0009], ["Si", 0.9985, 0.0079, 0.0002], ["Si", 0.1707, 0.3348, 0.9999], ["Si", 0.3338, 0.6675, 0.0006], ["Si", 0.337, 0.1703, 0.0], ["Si", 0.5017, 0.5014, 0.0012], ["Si", 0.6754, 0.8363, 0.0004], ["Si", 0.4939, 0.9948, 0.9994], ["Si", 0.668, 0.3355, 0.0016], ["Si", 0.8294, 0.6631, 0.0013], ["Si", 0.8282, 0.1663, 0.9987], ["C", 0.1658, 0.6712, 0.0125], ["C", 0.3312, 0.0014, 0.0138], ["C", 0.1697, 0.1691, 0.0137], ["C", 0.3334, 0.501, 0.0141], ["C", 0.5028, 0.8334, 0.0133], ["C", 0.5014, 0.3354, 0.0146], ["C", 0.6661, 0.6664, 0.0147], ["C", 0.8334, 0.0053, 0.0146], ["C", 0.6622, 0.1646, 0.0133], ["C", 0.8353, 0.5003, 0.0147], ["C", 0.9918, 0.8357, 0.0145], ["C", 0.0009, 0.3339, 0.0122], ["Si", 0.1662, 0.6674, 0.055], ["Si", 0.3331, 0.0005, 0.0554], ["Si", 0.1672, 0.1669, 0.0554], ["Si", 0.3332, 0.4999, 0.0556], ["Si", 0.501, 0.8335, 0.0552], ["Si", 0.5001, 0.3335, 0.0558], ["Si", 0.6665, 0.6665, 0.0559], ["Si", 0.8332, 0.001, 0.0556], ["Si", 0.6657, 0.1656, 0.0552], ["Si", 0.834, 0.5001, 0.0558], ["Si", 0.9981, 0.8338, 0.0558], ["Si", 0.0002, 0.3332, 0.0548], ["C", 0.1667, 0.5, 0.0693], ["C", 0.3333, 0.8333, 0.0693], ["C", 0.1667, 1.0, 0.0693], ["C", 0.3333, 0.3333, 0.0693], ["C", 0.5, 0.6667, 0.0693], ["C", 0.5, 0.1667, 0.0693], ["C", 0.6667, 0.5, 0.0693], ["C", 0.8333, 0.8333, 0.0693], ["C", 0.6667, 1.0, 0.0693], ["C", 0.8333, 0.3333, 0.0693], ["C", 0.0, 0.6667, 0.0693], ["C", 0.0, 0.1667, 0.0693], ["Si", 0.1667, 0.5, 0.1111], ["Si", 0.3333, 0.8333, 0.1111], ["Si", 0.1667, 1.0, 0.1111], ["Si", 0.3333, 0.3333, 0.1111], ["Si", 0.5, 0.6667, 0.1111], ["Si", 0.5, 0.1667, 0.1111], ["Si", 0.6667, 0.5, 0.1111], ["Si", 0.8333, 0.8333, 0.1111], ["Si", 0.6667, 1.0, 0.1111], ["Si", 0.8333, 0.3333, 0.1111], ["Si", 0.0, 0.6667, 0.1111], ["Si", 0.0, 0.1667, 0.1111], ["C", 0.1667, 0.6667, 0.125], ["C", 0.3333, 0.0, 0.125], ["C", 0.1667, 0.1667, 0.125], ["C", 0.3333, 0.5, 0.125], ["C", 0.5, 0.8333, 0.125], ["C", 0.5, 0.3333, 0.125], ["C", 0.6667, 0.6667, 0.125], ["C", 0.8333, 0.0, 0.125], ["C", 0.6667, 0.1667, 0.125], ["C", 0.8333, 0.5, 0.125], ["C", 0.0, 0.8333, 0.125], ["C", 0.0, 0.3333, 0.125], ["Si", 0.1667, 0.6667, 0.1666], ["Si", 0.3333, 0.0, 0.1666], ["Si", 0.1667, 0.1667, 0.1666], ["Si", 0.3333, 0.5, 0.1666], ["Si", 0.5, 0.8333, 0.1666], ["Si", 0.5, 0.3333, 0.1666], ["Si", 0.6667, 0.6667, 0.1666], ["Si", 0.8333, 0.0, 0.1666], ["Si", 0.6667, 0.1667, 0.1666], ["Si", 0.8333, 0.5, 0.1666], ["Si", 0.0, 0.8333, 0.1666], ["Si", 0.0, 0.3333, 0.1666], ["C", 1.0, 0.5, 0.1804], ["C", 0.1667, 0.8333, 0.1804], ["C", 0.0, 0.0, 0.1804], ["C", 0.1667, 0.3333, 0.1804], ["C", 0.3333, 0.6667, 0.1804], ["C", 0.3333, 0.1667, 0.1804], ["C", 0.5, 0.5, 0.1804], ["C", 0.6667, 0.8333, 0.1804], ["C", 0.5, 1.0, 0.1804], ["C", 0.6667, 0.3333, 0.1804], ["C", 0.8333, 0.6667, 0.1804], ["C", 0.8333, 0.1667, 0.1804], ["Si", 1.0, 0.5, 0.2222], ["Si", 0.1667, 0.8333, 0.2222], ["Si", 0.0, 0.0, 0.2222], ["Si", 0.1667, 0.3333, 0.2222], ["Si", 0.3333, 0.6667, 0.2222], ["Si", 0.3333, 0.1667, 0.2222], ["Si", 0.5, 0.5, 0.2222], ["Si", 0.6667, 0.8333, 0.2222], ["Si", 0.5, 1.0, 0.2222], ["Si", 0.6667, 0.3333, 0.2222], ["Si", 0.8333, 0.6667, 0.2222], ["Si", 0.8333, 0.1667, 0.2222], ["C", 0.1667, 0.6667, 0.2361], ["C", 0.3333, 0.0, 0.2361], ["C", 0.1667, 0.1667, 0.2361], ["C", 0.3333, 0.5, 0.2361], ["C", 0.5, 0.8333, 0.2361], ["C", 0.5, 0.3333, 0.2361], ["C", 0.6667, 0.6667, 0.2361], ["C", 0.8333, 0.0, 0.2361], ["C", 0.6667, 0.1667, 0.2361], ["C", 0.8333, 0.5, 0.2361], ["C", 0.0, 0.8333, 0.2361], ["C", 0.0, 0.3333, 0.2361], ["H", 0.1667, 0.6667, 0.2597], ["H", 0.3333, 0.0, 0.2597], ["H", 0.1667, 0.1667, 0.2597], ["H", 0.3333, 0.5, 0.2597], ["H", 0.5, 0.8333, 0.2597], ["H", 0.5, 0.3333, 0.2597], ["H", 0.6667, 0.6667, 0.2597], ["H", 0.8333, 0.0, 0.2597], ["H", 0.6667, 0.1667, 0.2597], ["H", 0.8333, 0.5, 0.2597], ["H", 0.0, 0.8333, 0.2597], ["H", 0.0, 0.3333, 0.2597], ["Ga", 0.6458, 0.8149, 0.876], ["O", 0.8148, 0.6543, 0.6385], ["O", 0.937, 0.5725, 0.855], ["O", 0.1608, 0.8519, 0.6414], ["O", 0.0705, 0.4255, 0.7746], ["Ga", 0.1437, 0.3385, 0.7207], ["Sm", 0.5562, 0.4841, 0.8785], ["O", 0.8212, 0.647, 0.965], ["O", 0.9861, 0.669, 0.9193], ["O", 0.1428, 0.2298, 0.7521], ["O", 0.7188, 0.4045, 0.9087], ["O", 0.4152, 0.8814, 0.8199], ["Sm", 0.5325, 0.1687, 0.9331], ["O", 0.0285, 0.7958, 0.7997], ["O", 0.8868, 0.5035, 0.7069], ["Sm", 0.9974, 0.2141, 0.9331], ["Sm", 0.7093, 0.0618, 0.817], ["O", 0.7123, 0.7213, 0.9016], ["O", 0.3379, 0.2007, 0.796], ["O", 0.5249, 0.3775, 0.7451], ["O", 0.286, 0.0461, 0.8547], ["O", 0.7511, 0.9695, 0.7049], ["Sm", 0.2363, 0.7735, 0.938], ["Sm", 0.271, 0.9428, 0.7947], ["O", 0.473, 0.6478, 0.8636], ["Sm", 0.3046, 0.503, 0.6697], ["O", 0.7232, 0.8792, 0.8403], ["O", 0.6085, 0.1308, 0.6926], ["O", 0.9504, 0.0919, 0.8001], ["O", 0.3499, 0.6932, 0.6413], ["O", 0.8598, 0.1908, 0.746], ["Ga", 0.3578, 0.3465, 0.9425], ["Sm", 0.471, 0.6908, 0.8125], ["Sm", 0.9829, 0.666, 0.6711], ["O", 0.066, 0.0568, 0.6898], ["Ga", 0.8612, 0.3156, 0.7763], ["O", 0.1103, 0.8124, 0.7082], ["Sm", 0.3251, 0.1919, 0.7337], ["O", 0.5545, 0.8769, 0.9026], ["O", 0.8441, 0.1539, 0.6414], ["Ga", 0.8329, 0.5003, 0.943], ["O", 0.3682, 0.5528, 0.7704], ["Ga", 0.8867, 0.9144, 0.7072], ["O", 0.3207, 0.9779, 0.91], ["O", 0.8563, 0.4878, 0.7777], ["Ga", 0.2438, 0.0871, 0.8936], ["O", 0.5006, 0.5005, 0.9648], ["O", 0.9429, 0.9257, 0.7466], ["Ga", 0.299, 0.8969, 0.7163], ["Ga", 0.4951, 0.1521, 0.6627], ["Ga", 0.2243, 0.5864, 0.755], ["O", 0.471, 0.979, 0.9635], ["Ga", 0.026, 0.5829, 0.8893], ["O", 0.8162, 0.7293, 0.6929], ["Sm", 0.623, 0.4157, 0.7891], ["O", 0.0708, 0.0652, 0.9056], ["O", 0.623, 0.5985, 0.815], ["O", 0.6773, 0.3441, 0.9654], ["O", 0.3364, 0.1629, 0.6399], ["O", 0.1866, 0.3337, 0.9626], ["Ga", 0.9477, 0.0906, 0.7596], ["O", 0.2268, 0.6838, 0.8894], ["Sm", 0.2353, 0.4786, 0.8737], ["Sm", 0.8294, 0.3089, 0.6806], ["Sm", 0.6109, 0.0214, 0.7427], ["O", 0.6831, 0.8274, 0.6391], ["Sm", 0.9409, 0.6734, 0.744], ["O", 0.9897, 0.4897, 0.6423], ["Sm", 0.0426, 0.5819, 0.8114], ["O", 0.0254, 0.2865, 0.6888], ["O", 0.8219, 0.1672, 0.9626], ["O", 0.373, 0.0137, 0.7495], ["Sm", 0.562, 0.8905, 0.6731], ["O", 0.9966, 0.3865, 0.8949], ["O", 0.9929, 0.5021, 0.9624], ["O", 0.6432, 0.8848, 0.7792], ["O", 0.1642, 0.3124, 0.6388], ["O", 0.6546, 0.1878, 0.7808], ["O", 0.5336, 0.6631, 0.6873], ["O", 0.1325, 0.8558, 0.9657], ["Sm", 0.922, 0.8413, 0.9335], ["O", 0.015, 0.0064, 0.6379], ["Sm", 0.8235, 0.8137, 0.7992], ["O", 0.4244, 0.8313, 0.7142], ["Ga", 0.0087, 0.1557, 0.66], ["O", 0.4924, 0.0049, 0.6392], ["O", 0.6556, 0.3135, 0.6429], ["Sm", 0.4074, 0.9103, 0.8691], ["O", 0.5767, 0.3351, 0.8436], ["O", 0.3011, 0.3328, 0.8487], ["O", 0.8827, 0.3123, 0.8204], ["O", 0.5069, 0.5111, 0.6407], ["O", 0.3352, 0.6654, 0.9644], ["Ga", 0.3793, 0.2228, 0.8361], ["Sm", 0.5235, 0.7017, 0.9355], ["O", 0.4054, 0.2621, 0.907], ["Sm", 0.1754, 0.3186, 0.802], ["O", 0.3334, 0.0604, 0.6897], ["Ga", 0.1785, 0.0158, 0.6627], ["O", 0.2068, 0.5338, 0.7165], ["O", 0.7024, 0.833, 0.9649], ["O", 0.3568, 0.1893, 0.9635], ["O", 0.2227, 0.5332, 0.8262], ["O", 0.7337, 0.6534, 0.7598], ["O", 0.3238, 0.367, 0.706], ["Ga", 0.6719, 0.6686, 0.661], ["O", 0.9967, 0.0287, 0.9645], ["Sm", 0.7776, 0.3275, 0.8644], ["Sm", 0.5337, 0.5853, 0.7337], ["O", 0.1843, 0.7227, 0.7677], ["O", 0.3723, 0.4774, 0.9126], ["O", 0.634, 0.0941, 0.8621]]}, "definitions": "The barrier for holes is the channel's valence edge less the insulator's, and that for electrons is the insulator's conduction edge less the channel's. By our own rule, the glass's valence edge passes over one filled level for every 20 anions, which in oxides usually puts it 0.2 to 0.7 eV under the highest, and with nitrogen can put it further. Its conduction edge passes over up to as many empty levels that are spread over fewer than ten atoms.", "run_times": ["r²SCAN and HSE06 on the channel's crystal in our DFT code (8 atoms): 8 s on 16 vCPUs (Intel Xeon).", "melt, quench and vibrations of the glass with PET-MAD, 6 runs (105 atoms): 1,373 to 2,282 s each on 4 vCPUs (AMD EPYC).", "r²SCAN relaxation of the glass in our DFT code, 6 runs (105 atoms): 150 to 548 s each on 16 vCPUs (AMD EPYC, Intel Xeon).", "levels of the glass in our DFT code, once with HSE06 and twice with dielectric-dependent PBE0, 6 runs (105 atoms): 307 to 929 s each on 16 vCPUs (AMD EPYC, Intel Xeon).", "melt and quench of the insulator on the channel with PET-MAD, 10 runs (280 atoms): 977 to 1,417 s each on 16 vCPUs (AMD EPYC, Intel Xeon).", "r²SCAN relaxation of the stack in our DFT code, 10 runs (376 atoms): 235 to 572 s each on 16 vCPUs (AMD EPYC, Intel Xeon)."]}